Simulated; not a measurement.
{"material": "amorphous SiO₂/largely crystalline HfO₂ with an oxide layer of 75% Y and 25% B", "family": "dipole layers between amorphous silica and largely crystalline hafnia", "design": {"dopant": "Y", "codopant": "B", "share": 25}, "added_cations_1e14_per_cm2": {"B": 1.81, "Y": 5.44}, "method": "Learned potentials made this structure. NEP89 quenched the two films, and PET-MAD relaxed them, and then, with every mass set to 25 u, melted the middle of the stack at 5000 K, held it at 3200 K for 4.5 ps, cooled it to 1400 K in 9 ps and then to 100 K, and relaxed it. r²SCAN at 500 eV (PAW, Γ point, dipole correction) then relaxed it for up to 12 steps, towards 0.12 eV/Å. Atoms tagged 0 stayed where the potentials put them, and those tagged 2 moved as one body. The undoped stacks' and crystalline oxides' values were calculated beforehand in the DFT code, with the same PAW files. A threshold shift is the vacuum step of a blank, which is the same stack with a layer of HfO₂, less this stack's.", "check_against_measurements": "This method missed its check: for six elements, differences between mean shifts were 0.32 V off, where 0.25 was allowed and predicting no change gives 0.44. That supports a large change's direction, and not its size. The other quantities are unchecked. No measured shift was compared for B. Measured with Y alone, in other stacks: −0.14 V for 0.1 nm of its oxide, and −0.22 V for 0.7 nm (Zheng et al., IEEE Transactions on Electron Devices, 2022).", "limits": "There is no silicon channel, gate metal or fixed charge, and the layer was put at the interface by hand. The potentials have no explicit long-range electrostatics. PET-MAD's energies favour large dipoles more than r²SCAN's do, so it probably exaggerates differences between layers. The slab's free faces can set its gap. The melt's height is fixed by an assumed volume for each oxide, which the added thickness mostly repeats.", "note": "This is one small glass. Its step scatters from glass to glass by 0.6 to 1.2 V, depending on the layer, so only the mean of many is a prediction. A state's shares are as the DFT code divides it among the atoms, and another division would give other shares.", "zero_of_the_shifts": "The blank only adds HfO₂ to HfO₂, which should shift nothing, yet its vacuum step lies 0.26 ± 0.05 V from that of the stack with no layer, for an unknown cause. So the zero of these shifts is unsure by about that much, and those from the blank were mostly more negative than the measured ones.", "threshold_shift_of_all_cells_V": {"mean": -0.289, "standard_error": 0.069, "cells": 127, "mean_from_the_stack_with_no_layer": -0.021}, "r2SCAN": {"vacuum_step_hafnia_less_silica_eV": -2.614, "slab_gap_eV": 3.365, "highest_filled_state_shares": {"O": 0.91, "Si": 0.01, "Hf": 0.0, "B": 0.02, "Y": 0.05}, "lowest_empty_state_shares": {"O": 0.39, "Si": 0.0, "Hf": 0.6, "B": 0.0, "Y": 0.0}, "threshold_shift_V": 0.228, "largest_force_left_eV_per_angstrom": 0.52, "dopants": {"B": {"effective_coordination_number": 2.86, "oxygen_bond_angstrom": 1.372, "share_of_its_oxygens_on_Si": 0.17, "share_of_its_oxygens_on_Hf": 0.33}, "Y": {"effective_coordination_number": 5.11, "oxygen_bond_angstrom": 2.246, "share_of_its_oxygens_on_Si": 0.45, "share_of_its_oxygens_on_Hf": 0.55}}, "Si_O_Si_bridges": 41, "oxygens_on_one_Si": 14, "O_O_bonds": 0}, "structure_from_the_learned_potentials": {"cell_angstrom": [10.5, 10.5, 29.0], "elements": "O Si Si Si O O O Si O O O Si Si O Si O Si Si Si O Si O O Si O O O Si Si O O O O O Si O O Si O O Si O O O O Si O O Si O O O O Si O Si O O O Si Si O O Si O O O O O O O O Hf O O Hf O O O O Hf O O Hf Hf O Hf O O O Hf O Hf O O O O O Hf O Hf O O O Hf O O Hf O O Hf Hf O O Hf O O O O Hf Hf O O O O Hf O Hf O O Hf O O O Hf O O O Hf O Hf O O Hf O B O O O O B O Y Y O O Y Y O Y O O Y O", "tags": "11100011111001000110111001011001110001011000001100101011000001110010000121212211121221122211111221212111221211112122221122111122221211222222112111111111111111111111", "positions_angstrom": [[3.836, 6.264, 11.192], [4.064, 4.666, 11.285], [6.738, 6.98, 9.16], [1.159, 3.825, 5.972], [6.919, 7.622, 5.987], [6.469, 1.469, 6.209], [9.972, 4.338, 9.954], [8.784, 5.092, 10.813], [9.48, 6.2, 11.742], [7.721, 10.362, 11.302], [6.035, 7.487, 10.52], [8.874, 3.632, 6.297], [10.361, 4.846, 8.472], [6.114, 2.278, 13.038], [3.841, 4.795, 5.776], [1.033, 4.197, 7.558], [7.846, 0.888, 6.886], [7.128, 0.643, 9.989], [4.243, 10.21, 10.118], [4.77, 3.497, 5.376], [8.545, 3.582, 16.785], [9.959, 0.875, 10.3], [7.65, 0.095, 14.012], [8.081, 8.376, 6.871], [1.217, 0.791, 8.208], [8.945, 2.289, 15.96], [1.856, 8.238, 7.389], [4.845, 7.785, 14.684], [0.509, 10.461, 9.401], [8.982, 2.022, 6.59], [10.392, 9.069, 8.841], [9.647, 1.907, 19.893], [7.745, 5.805, 9.737], [5.643, 4.392, 11.588], [2.26, 1.358, 7.106], [3.602, 4.779, 7.375], [3.718, 9.927, 8.599], [8.247, 9.732, 12.696], [2.317, 4.683, 5.183], [6.836, 2.171, 10.472], [6.667, 3.149, 11.751], [7.567, 8.204, 8.431], [1.594, 2.268, 5.957], [10.159, 4.002, 5.346], [4.715, 6.122, 5.454], [6.066, 3.047, 6.26], [5.688, 6.622, 15.477], [5.798, 10.311, 9.743], [0.318, 7.854, 7.865], [0.245, 6.421, 8.638], [1.363, 10.099, 10.768], [8.157, 9.908, 6.33], [8.077, 4.0, 11.819], [4.162, 3.597, 8.317], [7.367, 7.339, 18.004], [4.737, 7.563, 11.486], [7.372, 3.883, 5.735], [3.384, 2.216, 7.918], [7.768, 0.681, 8.472], [3.17, 9.232, 7.223], [5.41, 7.195, 6.464], [3.153, 3.978, 12.379], [3.857, 3.997, 9.816], [0.257, 0.426, 11.718], [5.585, 6.609, 7.979], [2.811, 0.039, 6.329], [3.8, 1.028, 10.89], [9.612, 7.793, 6.744], [8.996, 4.578, 7.62], [4.389, 8.449, 6.532], [5.712, 3.369, 7.832], [3.275, 7.866, 15.071], [4.269, 0.083, 23.388], [9.878, 0.197, 17.992], [5.741, 0.084, 22.003], [3.246, 0.1, 19.712], [2.976, 8.84, 23.76], [8.261, 7.082, 21.809], [9.812, 3.67, 17.924], [7.116, 8.806, 20.173], [0.654, 1.857, 18.55], [8.264, 3.583, 21.81], [1.04, 5.44, 16.382], [4.269, 3.583, 23.391], [6.853, 5.336, 22.295], [1.962, 0.25, 18.062], [0.797, 5.295, 18.248], [5.736, 7.084, 22.001], [0.17, 1.833, 23.811], [0.169, 8.834, 23.814], [5.833, 1.797, 18.268], [9.73, 5.392, 19.754], [8.483, 3.682, 19.747], [7.083, 1.812, 20.078], [4.393, 1.812, 19.795], [3.015, 0.084, 21.802], [5.417, 8.832, 23.816], [4.411, 8.883, 20.043], [9.521, 3.583, 23.391], [8.394, 8.247, 16.006], [1.602, 5.338, 22.289], [1.823, 1.726, 20.17], [1.992, 5.303, 20.122], [6.286, 1.395, 16.182], [1.606, 1.835, 22.288], [0.485, 7.086, 21.998], [1.884, 3.494, 18.269], [6.856, 1.833, 22.296], [4.596, 10.455, 17.967], [4.769, 3.471, 17.91], [5.802, 8.877, 18.594], [8.537, 0.104, 19.708], [5.741, 3.584, 22.004], [7.212, 5.344, 20.051], [1.605, 8.836, 22.287], [0.49, 0.085, 21.998], [0.167, 5.335, 23.814], [5.414, 5.335, 23.817], [1.782, 7.148, 18.362], [3.42, 3.669, 19.622], [9.519, 7.084, 23.391], [8.267, 0.077, 21.81], [1.117, 8.972, 16.317], [7.404, 3.252, 18.007], [4.46, 5.384, 19.583], [5.751, 0.843, 14.406], [3.013, 3.586, 21.807], [9.524, 0.081, 23.39], [8.227, 5.336, 23.764], [8.23, 1.836, 23.766], [0.678, 8.918, 18.305], [2.973, 5.34, 23.76], [1.848, 9.005, 20.074], [7.239, 10.447, 18.133], [6.854, 8.834, 22.294], [3.009, 7.093, 21.805], [0.488, 3.586, 21.998], [2.977, 1.836, 23.76], [4.266, 7.086, 23.389], [5.417, 1.833, 23.817], [3.309, 7.053, 19.68], [9.637, 8.844, 19.794], [8.227, 8.833, 23.767], [8.556, 7.046, 19.767], [3.991, 8.938, 11.133], [10.288, 6.434, 12.853], [9.75, 6.105, 14.114], [0.922, 1.537, 12.619], [3.722, 0.909, 14.524], [4.646, 7.365, 18.014], [8.503, 7.604, 17.167], [5.138, 7.528, 13.091], [5.812, 5.472, 17.592], [7.727, 6.644, 14.366], [9.683, 7.262, 17.816], [9.856, 9.98, 12.688], [3.158, 9.899, 16.048], [8.39, 0.226, 16.136], [7.871, 8.232, 13.025], [2.976, 1.909, 12.592], [5.32, 9.32, 15.131], [0.99, 6.999, 12.868], [1.15, 7.068, 15.031], [7.91, 4.962, 16.246]]}, "structure_after_r2SCAN": {"cell_angstrom": [10.5, 10.5, 29.0], "elements": "O Si Si Si O O O Si O O O Si Si O Si O Si Si Si O Si O O Si O O O Si Si O O O O O Si O O Si O O Si O O O O Si O O Si O O O O Si O Si O O O Si Si O O Si O O O O O O O O Hf O O Hf O O O O Hf O O Hf Hf O Hf O O O Hf O Hf O O O O O Hf O Hf O O O Hf O O Hf O O Hf Hf O O Hf O O O O Hf Hf O O O O Hf O Hf O O Hf O O O Hf O O O Hf O Hf O O Hf O B O O O O B O Y Y O O Y Y O Y O O Y O", "tags": "11100011111001000110111001011001110001011000001100101011000001110010000121212211121221122211111221212111221211112122221122111122221211222222112111111111111111111111", "positions_angstrom": [[3.802, 6.423, 10.881], [4.057, 4.845, 11.158], [6.729, 7.002, 9.108], [1.159, 3.825, 5.972], [6.919, 7.622, 5.987], [6.469, 1.469, 6.209], [9.98, 4.372, 9.979], [8.84, 5.27, 10.72], [9.501, 6.463, 11.564], [7.74, 10.362, 11.096], [6.059, 7.607, 10.421], [8.874, 3.632, 6.297], [10.361, 4.846, 8.472], [6.18, 2.569, 12.872], [3.841, 4.795, 5.776], [1.033, 4.197, 7.558], [7.846, 0.888, 6.886], [7.139, 0.836, 9.955], [4.135, 10.413, 10.098], [4.77, 3.497, 5.376], [8.964, 3.912, 16.257], [10.085, 0.888, 10.342], [7.804, 0.296, 13.656], [8.081, 8.376, 6.871], [1.217, 0.791, 8.208], [9.398, 2.658, 15.407], [1.856, 8.238, 7.389], [5.134, 7.943, 14.415], [0.547, 10.439, 9.392], [8.982, 2.022, 6.59], [10.392, 9.069, 8.841], [10.112, 2.308, 19.393], [7.745, 5.835, 9.662], [5.673, 4.614, 11.372], [2.26, 1.358, 7.106], [3.602, 4.779, 7.375], [3.718, 9.927, 8.599], [8.26, 9.718, 12.483], [2.317, 4.683, 5.183], [7.146, 2.408, 10.436], [6.731, 3.416, 11.618], [7.567, 8.204, 8.431], [1.594, 2.268, 5.957], [10.159, 4.002, 5.346], [4.715, 6.122, 5.454], [6.066, 3.047, 6.26], [6.096, 6.819, 15.114], [5.649, 10.851, 9.821], [0.318, 7.854, 7.865], [0.245, 6.421, 8.638], [1.419, 9.97, 10.717], [8.157, 9.908, 6.33], [8.065, 4.387, 11.907], [4.162, 3.597, 8.317], [7.81, 7.697, 17.486], [4.723, 7.681, 11.31], [7.372, 3.883, 5.735], [3.384, 2.216, 7.918], [7.768, 0.681, 8.472], [3.17, 9.232, 7.223], [5.41, 7.195, 6.464], [3.206, 4.255, 12.353], [3.806, 3.98, 9.81], [0.36, 0.283, 11.706], [5.585, 6.609, 7.979], [2.811, 0.039, 6.329], [3.485, 1.166, 10.839], [9.612, 7.793, 6.744], [8.996, 4.578, 7.62], [4.389, 8.449, 6.532], [5.712, 3.369, 7.832], [3.588, 8.006, 14.892], [4.739, 0.463, 22.86], [10.311, 0.599, 17.52], [6.211, 0.464, 21.475], [3.694, 0.465, 19.198], [3.446, 9.221, 23.232], [8.731, 7.463, 21.281], [10.224, 4.058, 17.394], [7.559, 9.17, 19.658], [1.096, 2.23, 18.039], [8.735, 3.964, 21.282], [1.443, 5.719, 15.857], [4.739, 3.964, 22.863], [7.323, 5.717, 21.767], [2.375, 0.589, 17.572], [1.22, 5.674, 17.72], [6.206, 7.465, 21.473], [0.64, 2.213, 23.283], [0.64, 9.215, 23.286], [6.261, 2.156, 17.793], [10.175, 5.749, 19.261], [8.935, 4.047, 19.218], [7.544, 2.193, 19.585], [4.83, 2.181, 19.315], [3.486, 0.465, 21.274], [5.887, 9.213, 23.288], [4.868, 9.254, 19.544], [9.991, 3.964, 22.863], [8.888, 8.887, 15.695], [2.073, 5.718, 21.761], [2.274, 2.103, 19.646], [2.438, 5.688, 19.596], [6.649, 1.73, 15.762], [2.076, 2.216, 21.76], [0.955, 7.467, 21.47], [2.31, 3.866, 17.754], [7.326, 2.214, 21.768], [5.018, 10.818, 17.5], [5.195, 3.834, 17.429], [6.249, 9.248, 18.081], [8.98, 0.493, 19.185], [6.211, 3.965, 21.476], [7.649, 5.712, 19.514], [2.075, 9.216, 21.758], [0.96, 0.466, 21.469], [0.638, 5.715, 23.286], [5.884, 5.715, 23.289], [2.223, 7.53, 17.819], [3.857, 4.04, 19.095], [9.989, 7.465, 22.863], [8.737, 0.458, 21.282], [1.41, 9.338, 15.833], [7.852, 3.572, 17.497], [4.894, 5.759, 19.081], [5.951, 1.044, 14.118], [3.484, 3.966, 21.279], [9.994, 0.462, 22.862], [8.697, 5.717, 23.236], [8.7, 2.216, 23.238], [1.063, 9.273, 17.812], [3.444, 5.72, 23.232], [2.297, 9.359, 19.564], [7.662, 10.846, 17.656], [7.324, 9.214, 21.766], [3.479, 7.474, 21.277], [0.958, 3.967, 21.47], [3.447, 2.217, 23.231], [4.736, 7.466, 22.861], [5.888, 2.214, 23.289], [3.748, 7.442, 19.145], [10.056, 9.203, 19.271], [8.697, 9.214, 23.239], [8.993, 7.388, 19.233], [4.079, 9.133, 11.126], [10.461, 6.744, 12.572], [9.92, 6.632, 13.864], [0.963, 1.32, 12.738], [3.926, 1.14, 14.25], [5.082, 7.743, 17.52], [8.954, 8.048, 16.688], [5.148, 7.474, 12.86], [6.268, 5.819, 17.14], [7.825, 6.354, 13.627], [10.126, 7.562, 17.304], [9.89, 9.757, 12.518], [3.476, 10.104, 15.694], [8.823, 0.592, 15.626], [7.698, 8.291, 12.853], [2.898, 2.172, 12.55], [5.565, 9.512, 14.763], [1.232, 7.101, 12.441], [1.432, 7.401, 14.608], [8.243, 5.228, 15.685]]}, "run_times": ["melt and quench of 2 cells with the learned potential PET-MAD, 64 runs (164 atoms): 1,966 to 5,581 s each on 4 vCPUs (AMD EPYC, Intel Xeon).", "r²SCAN relaxation, 127 runs (164 atoms): 121 to 955 s each on 16 vCPUs (AMD EPYC, Intel Xeon).", "HSE06 single point, 4 runs (164 atoms): 541 to 671 s each on 16 vCPUs (AMD EPYC)."]}